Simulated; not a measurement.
{"formula": "Mg3Te2Se", "space_group": "Cc", "property": "point defect", "of": {"defect": "N on Te's site", "site": ["Te", "4a", 0.3874, 0.254, 0.6392]}, "method": {"name": "r²SCAN+rVV10 supercell at one k-point, searched from several starting structures in PBEsol, corrected for its size, and set against HSE06's band edges", "program": "VASP 6.6.1, with our DFT code for the band edges and the permittivity, and pydefect 0.10.1 for the correction", "known_error": "Twenty-four acceptors' levels were 0.26 eV from measured ones on average, and mostly too deep, and localised holes were up to 0.8 eV too deep; formation energies were 0.5 eV off for Schottky and Frenkel pairs, nearly all in halides, and a like calculation of neutral oxygen vacancies was 0.8 eV off."}, "notes": ["Charges from +1 to −1 were calculated, in a supercell of 48 atoms whose images lie 11.7 Å apart. There, at one mean-value k-point, away from Γ, VASP relaxed nine defect structures with PBEsol, and then, with r²SCAN+rVV10, the best at each charge that the defect held. A relaxation stops, often at its first step in the second functional, once it is predicted to gain under 4 meV more in the first or 8 meV in the second, and that gain is counted. One that runs out of steps may have up to 50 meV left. The size correction (after Kumagai and Oba) uses a static permittivity of 7.1. Of two sites it is on the one that is lowest at a charge of −1, by 0.01 eV in PBEsol. Its other charges were started only there, and on another site its levels may differ.", "The remaining notes are on the crystal's structure and ground state.", "The gap in r²SCAN+rVV10 is typically 20 to 30% too narrow, by our tests.", "With spin–orbit coupling a gap in r²SCAN+rVV10 is usually too narrow, so it needn't be nearer the real one than the gap without."], "caution": "Some of these results are doubtful; see the notes after them.", "values": {"host_band_gap_eV": 3.2, "stable_charges": [0, -1], "further_charges_may_be_stable": true, "transition_levels": [{"charges": "0/-1", "above_valence_band_eV": 0.81, "below_conduction_band_eV": 2.39, "kind": "hole localised at the defect"}], "formation_energy_with_fermi_level_at_valence_band_top_eV": {"0": 2.31, "-1": 3.13}, "formation_energy_with_fermi_level_in_mid_gap_eV": 1.52, "growth_for_these_energies": {"favours_the_defect": "most", "chemical_potentials_from_elements_at_0_K_eV": {"N": -1.03, "Te": -1.14}, "in_equilibrium_with": ["the phases into which the crystal would decompose, in its place", "N₂ gas at 1000 K and 1 bar", "solid MgTe from the Materials Project", "solid Mg₃N₂ from the Materials Project"]}, "unpaired_electrons": {"0": 1, "-1": 0}, "capture_of_a_carrier": {"charge_before": 0, "captures": "electron", "zero_phonon_line_eV": 2.39, "relaxation_energy_eV": 0.4, "mean_phonon_energy_meV": 27, "huang_rhys_factor": 15.2, "classical_barrier_to_nonradiative_capture_eV": 2.44, "emission_peak_if_radiative_eV": 1.99, "emission_width_at_300_K_eV": 0.35}}, "structure": {"cell": {"a": 7.672, "b": 13.301, "c": 7.658, "beta": 109.33}, "sites": [["Mg", "4a", 0, 0.0735, 0], ["Mg", "4a", 0.0055, 0.239, 0.5225], ["Mg", "4a", 0.0302, 0.416, 0.023], ["Te", "4a", 0.3851, 0.0843, 0.1393], ["Te", "4a", 0.3874, 0.254, 0.6392], ["Se", "4a", 0.3868, 0.4202, 0.1406]], "relaxed_in": "r²SCAN+rVV10", "starting_structure": "a calculated one from the Alexandria database"}, "ground_state": {"method": "r²SCAN+rVV10", "program": "our DFT code", "energy_above_hull_meV_per_atom": 18, "magnetic_order": "none"}, "notes_on_the_results": {"notes": ["Aligned by the mean electrostatic potential, HSE06's valence-band top lies 0.29 eV below r²SCAN+rVV10's, and its conduction-band bottom 0.01 eV below r²SCAN+rVV10's, whose gap is 2.93 eV with the supercell's settings. These values leave out spin–orbit coupling, which narrows the ground state's gap by 0.19 eV. Unless it is said below, a deep level stays put while those edges move, so its depth changes by that edge's shift.", "At the level (0/−1) the hole is localised on a single Te (one with 4 Mg neighbours). Its energy is taken from the orbital that it empties, in the distorted cell with that orbital filled, since r²SCAN would spread it out, and moves with the valence-band top from r²SCAN to HSE06. It isn't known whether the defect can turn positive, since no starting structure put a second hole into the first one's distortion.", "At a charge of −1, it has 4 Mg at 2.05 Å, where Te had 4 Mg at 2.78 Å, and 4 Mg atoms have moved 0.7 to 0.8 Å towards the defect's site. At a charge of 0 the defect has the localised hole. 52% of its orbital is on one Te, with 19% on another Te nearby. The first Te's 4 bonds to Mg, of 2.78 to 2.95 Å, lengthen by between 0.07 and 0.22 Å.", "These energies put the crystal 18 meV per atom above its competing phases of other formulas, which is within the functional's error, so it is taken as level with them, which narrows the chemical potentials' range or fixes them.", "At a charge of 0 the defect can capture an electron from the conduction-band bottom, which frees 2.39 eV. The atoms then move, by 3.2 amu^½ Å in mass-weighted distance, and give 0.40 eV to phonons, so the emission peaks at 1.99 eV. Of that relaxation, 0.11 eV is the correction for the cell's size, mostly for the ions' polarisation beyond it. The motion and its forces are only those within the cell. By the forces that set off that motion, the phonons' mean energy is 27 meV, and so the Huang–Rhys factor is 15. That makes the band 0.24 eV wide at half its height in the cold, and 0.35 eV at 300 K. The two states' parabolas cross 2.4 eV up, which is the classical barrier to capture without light. Any error in HSE06's gap passes into these energies. Stiff modes rule the phonons' mean energy, so the Huang–Rhys factor is a lower bound. In our tests in GaN, this method's emission peaks were 0.15 to 0.9 eV too low.", "N₂ is taken as no richer than at 1000 K and 1 bar, and all else is at 0 K. With the Fermi level less than 0.08 eV below the conduction-band bottom its energy is below zero, so it would form until it had pushed the Fermi level back.", "Only the nearest neighbours are listed, so longer bonds may be left out. HSE06 often makes so wide a gap too narrow, by a few tenths of an eV or, in the widest, by over 2 eV, so levels may lie further from one edge or both than is given, and one just inside the true gap may be missed. The edges' error also passes into the formation energies of charged states, and of those with a shallow or localised carrier."]}, "run_times": {"this_property": ["Our DFT code, r²SCAN single point, 2 runs (12 atoms): 9 s (3×3×3 k-mesh) and 24 s (5×5×5 k-mesh) on 4 vCPUs (AMD EPYC).", "Our DFT code, r²SCAN single point with band energies (12 atoms, 3×3×3 k-mesh, bands at 72 k-points): 13 s on 16 vCPUs (AMD EPYC).", "Our DFT code, r²SCAN single point with band energies (12 atoms, 3×3×3 k-mesh, bands at 13 k-points): 17 s on 4 vCPUs (AMD EPYC).", "Our DFT code, HSE06 single point with band energies (12 atoms, 20 k-points, bands at 2 k-points): 1.7 min on 16 vCPUs (AMD EPYC).", "Our DFT code, r²SCAN single point with band energies (12 atoms, 4×4×4 k-mesh, bands at 4 k-points): 24 s on 4 vCPUs (AMD EPYC).", "Our DFT code, r²SCAN DFPT Γ-point phonons, permittivity and Born charges with their ground state (12 atoms, 3×3×3 k-mesh, further k-points of its own for the field's response): 80 s on 16 vCPUs (AMD EPYC).", "pydefect, finite-size charge corrections, 16 runs: 2 to 4 s each on 4 vCPUs (AMD EPYC), summing to 46 s.", "Its runs, timed or not, include those on the perfect crystal, and any on an element, but not those behind its hull of competing phases."]}}